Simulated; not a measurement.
{"formula": "TlAs2O6", "space_group": "P-31m", "property": "band gap under pressure", "method": {"name": "r²SCAN, from cells of slightly less and more volume with the shape and atoms relaxed, at 0 K", "program": "dft", "known_error": "In our tests of r²SCAN on nine mostly stiff crystals without moments, the gap's dE/d ln V was on average 1.0 eV from the measured one and its dE/dP 7 meV per GPa, though a soft crystal's error per GPa can be many times that."}, "notes": ["The slopes leave out spin–orbit coupling, which can change them.", "The remaining notes are on the crystal's structure and ground state.", "The gap in r²SCAN is typically 20 to 30% too narrow, by our tests."], "values": {"gap_slope_with_pressure_meV_per_GPa": -81.8, "gap_slope_with_log_volume_eV": 6.98, "least_direct_gap_slope_with_log_volume_eV": 4.98, "hydrostatic_bulk_modulus_GPa": 85.3}, "structure": {"cell": {"a": 4.868, "c": 11.154}, "sites": [["Tl", "1a", 0, 0, 0], ["Tl", "1b", 0, 0, 0.5], ["As", "4h", "1/3", "2/3", 0.2201], ["O", "6k", 0.3749, 0, 0.1227], ["O", "6k", 0.3809, 0, 0.6935]], "relaxed_in": "r²SCAN", "starting_structure": "a calculated one from the Open Quantum Materials Database"}, "ground_state": {"method": "r²SCAN", "program": "dft", "energy_above_hull_meV_per_atom": 0, "band_gap_eV": 1.52, "band_gap_with_spin_orbit_eV": 1.51, "magnetic_order": "none"}, "notes_on_the_results": {"notes": ["With 2% less and more volume (steps of 0.02 in ln V), and the shape and atoms relaxed, the pressure changes by +1.83 and −1.58 GPa, which is a bulk modulus of 85.3 GPa. Each 1% of volume changes a by 0.15% and c by 0.69%.", "The r²SCAN gap changes by −148 meV when squeezed and by +131 meV when stretched, so dE/d ln V is 6.98 eV and dE/dP is −81.8 meV per GPa.", "The least direct gap changes by −108 meV when squeezed and by +91 meV when stretched, so its dE/d ln V is 4.98 eV and its dE/dP is −58.4 meV per GPa."]}, "run_times": {"this_property": ["r²SCAN relaxation in a fixed cell, 5 runs (18 atoms, 256 k-points): from 7 s (2 steps) to 22 s (6 steps) on 16 vCPUs (AMD EPYC), summing to 67 s.", "r²SCAN single point with band energies, 3 runs (18 atoms, 48 k-points, bands at 28 k-points): 13 to 16 s each on 4 vCPUs (AMD EPYC), summing to 44 s.", "Together these used 21 vCPU-minutes."]}}